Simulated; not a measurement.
{"material": "amorphous Zr₅₄Hf₃₈Ba₈ oxynitride with 25% N", "nominal_atomic_percent": {"Ba": 2.96, "Hf": 14.04, "N": 15.76, "O": 47.29, "Zr": 19.95}, "how_its_cells_were_made": "The learned potential PET-MAD-S 1.6 cooled 6 melts of about 101 atoms (starting temperature 4300 to 4500 K) at 94 to 290 K/ps, with its pressure corrected to DFT's, to 45% of their starting temperature, and then to 300 K in a few ps. VASP, in r²SCAN+rVV10 without spin, then relaxed each glass's atoms and volume at 0 K. Springs kept the hot anions from pairing. So fast a quench leaves more disorder than a real glass has, and the composition may really crystallise or unmix.", "cell": "Number 4 of 6. One cell's values scatter about the glass's.", "atoms_in_the_cell": {"Ba": 3, "Hf": 14, "N": 16, "O": 49, "Zr": 21}, "structure": {"method": "A learned potential's quench, last relaxed in r²SCAN+rVV10 by our DFT code.", "cubic_cell_side_angstrom": 11.093, "positions_angstrom": {"Ba": [[0.09, 4.15, 3.87], [6.92, 5.69, 5.78], [2.56, 8.89, 0.71]], "Hf": [[2.81, 0.39, 3.29], [10.49, 7.7, 2.53], [4.17, 5.99, 3.1], [4.95, 8.99, 3.76], [2.38, 4.05, 9.02], [2.37, 0.06, 8.55], [6.23, 0.1, 1.91], [8.07, 9.64, 4.45], [5.28, 3.07, 0.4], [3.28, 5.74, 6.13], [1.89, 5.12, 0.65], [8.47, 1.2, 11.06], [8.24, 10.54, 8.04], [10.38, 9.18, 10.08]], "N": [[4.85, 0.24, 3.68], [7.84, 0.6, 4.79], [9.52, 0.01, 9.61], [3.69, 7.35, 4.7], [3.93, 8.59, 9.43], [6.6, 9.36, 8.65], [8.96, 5.51, 10.13], [4.38, 1.9, 6.02], [5.47, 4.65, 10.27], [10.02, 9.55, 3.73], [8.69, 0.71, 1.91], [2.72, 6.04, 9.8], [6.9, 9.44, 2.77], [3.72, 4.22, 7.5], [5.87, 9.47, 5.55], [6.81, 0.08, 11.03]], "O": [[6.18, 7.39, 10.84], [6.51, 2.76, 4.75], [8.31, 7.69, 5.14], [9.07, 9.85, 6.32], [9.11, 3.67, 2.21], [7.35, 2.93, 10.86], [0.08, 5.95, 1.54], [1.7, 6.93, 6.77], [0.67, 3.7, 7.95], [9.68, 6.11, 6.97], [2.96, 9.37, 3.32], [2.67, 2.23, 4.12], [8.93, 3.47, 5.04], [4.55, 4.22, 2.12], [6.62, 3.6, 7.55], [1.53, 10.74, 4.72], [8.7, 6.99, 2.38], [9.12, 3.47, 8.17], [9.98, 2.62, 10.57], [1.01, 3.39, 1.4], [1.08, 1.39, 9.79], [3.08, 0.1, 10.47], [10.54, 1.31, 4.02], [3.05, 3.49, 10.89], [4.54, 4.72, 4.67], [1.36, 0.36, 1.79], [4.48, 6.96, 7.42], [9.55, 1.12, 7.08], [2.72, 6.45, 1.87], [1.15, 9.64, 9.33], [1.93, 4.42, 5.47], [3.77, 1.67, 1.68], [0.15, 7.29, 9.32], [0.36, 9.25, 6.39], [2.8, 9.37, 7.01], [10.96, 9.11, 1.09], [0.54, 4.7, 10.27], [4.43, 11.05, 8.09], [6.85, 0.99, 7.46], [2.93, 2.07, 8.34], [1.03, 1.0, 7.04], [5.06, 1.72, 9.98], [4.79, 9.98, 1.11], [6.32, 2.22, 2.24], [9.24, 8.64, 8.44], [5.64, 7.19, 2.69], [6.78, 6.21, 8.42], [0.3, 7.35, 4.36], [8.64, 8.45, 11.07]], "Zr": [[2.06, 7.83, 8.58], [4.99, 2.32, 8.0], [9.97, 4.36, 0.56], [2.11, 1.73, 0.45], [4.72, 2.8, 3.71], [2.49, 2.63, 6.27], [1.97, 8.65, 5.16], [4.77, 6.48, 9.48], [8.11, 2.52, 6.55], [10.03, 7.83, 6.08], [10.79, 0.01, 5.68], [10.44, 5.42, 8.69], [7.67, 7.72, 9.4], [5.86, 0.51, 5.5], [7.21, 7.92, 1.45], [10.49, 11.05, 2.49], [10.63, 2.0, 8.67], [4.86, 9.01, 7.43], [5.1, 10.55, 10.14], [7.34, 4.37, 9.39], [8.17, 2.26, 3.43]]}}, "density": {"method": "The volume that VASP's r²SCAN+rVV10 gave after the learned potential's quench.", "known_error": "It was 4% from the measured density (root mean square) in 45 oxide glasses and dense films.", "g_per_cm3": 7.1}, "thermal_conductivity": {"method": "Calculated by the harmonic theory of Allen and Feldman, in r²SCAN+rVV10 without spin, by our plane-wave PAW DFT code. That relaxed the cell's atoms again at its volume, to 0.003 eV/Å, and found its force constants by perturbation theory, at 500 eV and Γ. They were interpolated to 4×4×4 wavevectors, with the long-ranged forces of the Born charges. A mode's diffusivity sums its couplings to the others by the heat flux, and we gave that sum's delta function a Gaussian's standard deviation of 1.1 meV, which is four spacings of the lower half of the modes. The modes have Bose–Einstein statistics, and the structure is frozen at every temperature. Anharmonicity, the long free paths of sound waves, any electrons' heat and a film's interfaces are left out.", "known_error": "It usually reads low, and it failed its check on films. For about 55 bulk oxide glasses at room temperature, it gave a median 0.8 of the measured value, and 0.65 to 1.1 for eight in ten. About a quarter of those were measured as diffusivities, which we multiplied by our own heat capacities. For 19 oxide and nitride films the median was 0.8 too, but that range was 0.5 to 1.6, and it predicted the changes between one laboratory's films no better than assuming none. In–Zn and In–Ga–Zn oxides read 0.45 to 0.75, and no oxide of Hf or Zr could be checked. Other temperatures are nearly unchecked, and the cold values can be much lower still, as Si₃N₄'s was at 100 K.", "at_300_k_w_per_m_k": 0.826, "along_x_y_and_z_at_300_k_w_per_m_k": [0.856, 0.809, 0.812], "by_temperature_w_per_m_k": {"100 K": 0.415, "150 K": 0.571, "200 K": 0.686, "250 K": 0.768, "300 K": 0.826, "400 K": 0.897, "500 K": 0.936, "600 K": 0.96}}, "dielectric_response": {"method": "Perturbation theory in r²SCAN+rVV10 by our DFT code, on a shifted 2×2×2 mesh, with the ions' part from the harmonic modes at Γ. One soft mode can dominate that part in a cell.", "known_error": "These weren't themselves checked against measurements. In 356 oxide cells both constants were a median 2% above those of a method in VASP, whose static constant erred by about 25% against measured oxides. That one was 1.6 to 1.8 times too high for five of nine films with much La or Zr, and only 0.4 to 0.6 of the four highest measured constants, those of Nb₂O₅, SrTa₂O₆, LaLuO₃ and a bismuth borate.", "electronic_dielectric_constant": 5.3, "static_dielectric_constant": 25.5, "mean_born_charges_e": {"Ba": 3.01, "Hf": 4.81, "N": -3.27, "O": -2.63, "Zr": 4.99}}, "notes_on_the_results": {"remarks": ["1 of the 6 melts showed Bragg peaks at first, and ended amorphous only when cooled again, faster."]}, "run_times": ["r²SCAN+rVV10 relaxation, perturbation theory with a field and Allen–Feldman sums in our DFT code (103 atoms): 936 s on 16 vCPUs (AMD EPYC)."]}